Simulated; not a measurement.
{"formula": "Cs2GaH3P4O14", "space_group": "P2_1/c", "property": "elastic stiffness", "method": {"name": "r²SCAN, from the stresses under strains of about 1% with the atoms relaxed, at 0 K", "program": "dft", "known_error": "In our tests of r²SCAN on semiconductors and insulators without moments, the bulk modulus was typically 6% from the measured one (167 crystals), and the shear modulus 4%, mostly too high (57)."}, "notes": ["The constants are the independent ones, in Voigt's notation, with x along a and y in the plane of a and b.", "The first three moduli are a polycrystal's, as Hill's means of Reuss's and Voigt's bounds, and they give the sound speeds and the Debye temperature. The hydrostatic bulk modulus is a single crystal's, in the limit of zero pressure. The minimum conductivity is Cahill's estimate of what vibrations alone would carry in the same solid fully disordered, at high temperature, and isn't the crystal's.", "An elastically stable crystal can still have unstable vibrations.", "The remaining notes are on the crystal's structure and ground state.", "The gap in r²SCAN is typically 20 to 30% too narrow, by our tests."], "values": {"bulk_modulus_GPa": 30.1, "shear_modulus_GPa": 17.2, "young_modulus_GPa": 43.4, "poisson_ratio": 0.26, "elastically_stable": true, "elastic_constants_GPa": {"C11": 69.6, "C12": 16.2, "C13": 15.2, "C22": 61.6, "C23": 25.3, "C33": 38.3, "C44": 20.7, "C55": 21.0, "C66": 12.9, "C15": -0.8, "C25": 8.4, "C35": 5.4, "C46": 2.5}, "density_g_per_cm3": 3.36, "hydrostatic_bulk_modulus_GPa": 28.8, "bulk_modulus_bounds_GPa": [28.8, 31.4], "shear_modulus_bounds_GPa": [16.0, 18.4], "universal_anisotropy_index": 0.84, "bulk_over_shear_modulus": 1.75, "young_moduli_along_x_y_z_GPa": [62.1, 43.0, 26.5], "linear_compressibilities_along_x_y_z_per_TPa": [8.44, 7.21, 19.0], "longitudinal_sound_speed_km_per_s": 3.98, "transverse_sound_speed_km_per_s": 2.27, "mean_sound_speed_km_per_s": 2.52, "debye_temperature_K": 310, "minimum_lattice_thermal_conductivity_W_per_m_K": 0.81}, "structure": {"cell": {"a": 5.089, "b": 7.975, "c": 17, "beta": 100.11}, "sites": [["Cs", "4e", 0.0208, 0.0938, 0.6357], ["Ga", "2a", 0, 0, 0], ["H", "2d", 0.5, 0, 0.5], ["H", "4e", 0.3443, 0.6866, 0.232], ["P", "4e", 0.3363, 0.5672, 0.6746], ["P", "4e", 0.4683, 0.224, 0.958], ["O", "4e", 0.1254, 0.0212, 0.1159], ["O", "4e", 0.2085, 0.7275, 0.7064], ["O", "4e", 0.2, 0.2055, 0.9841], ["O", "4e", 0.3033, 0.6409, 0.4864], ["O", "4e", 0.4381, 0.1395, 0.8714], ["O", "4e", 0.4738, 0.5899, 0.0545], ["O", "4e", 0.4725, 0.0373, 0.2424]], "relaxed_in": "r²SCAN", "starting_structure": "a calculated one from the Materials Project"}, "ground_state": {"method": "r²SCAN", "program": "dft", "energy_above_hull_meV_per_atom": 0, "magnetic_order": "none"}, "run_times": {"this_property": ["r²SCAN relaxation in a fixed cell for the elastic constants, 9 runs (48 atoms, 30 k-points): from 31 s (4 steps) to 2.2 min (7 steps) on 16 vCPUs, summing to 9.7 min."]}}